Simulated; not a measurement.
{"formula": "Pd7Se2", "space_group": "P2_1/c", "property": "a calculation that gave no result", "of": {"calculation": "a metal's optical spectrum", "settings": {"wavelength": 633, "thickness": 10, "windows": true}}, "method": {"name": "a metal's optical spectrum, for the crystal as relaxed in r²SCAN", "program": "dft"}, "structure": {"cell": {"a": 5.594, "b": 5.373, "c": 9.486, "beta": 93.62}, "sites": [["Pd", "2a", 0, 0, 0], ["Pd", "4e", 0.0707, 0.1548, 0.2925], ["Pd", "4e", 0.2955, 0.0816, 0.5738], ["Pd", "4e", 0.4697, 0.5985, 0.6498], ["Se", "4e", 0.2733, 0.728, 0.8787]], "relaxed_in": "r²SCAN", "starting_structure": "a measured one from the Crystallography Open Database"}, "ground_state": {"method": "r²SCAN", "program": "dft", "energy_above_hull_meV_per_atom": 17, "magnetic_order": "none"}, "notes_on_the_results": {"notes": ["It was stopped before it finished."]}, "run_times": {"this_calculation": ["r²SCAN single point with independent-particle optics, unfinished (18 atoms, 216 k-points, 156 empty bands): 5.0 h on 16 vCPUs (AMD EPYC)."]}}